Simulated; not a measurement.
{"formula": "Cu2FeGeS4", "space_group": "I-42m", "property": "magnetic ordering temperature, exchange couplings and magnons", "method": {"name": "r²SCAN fit to collinear orders' energies, with a classical Monte Carlo", "program": "The DFT code and UppASD 6.0.2", "known_error": "On insulators in our tests, it came within a quarter of the measured ordering temperature for 8 of 17, and was mostly too high."}, "notes": ["These values belong to the calculated collinear order, which may well not be the real one, and another order would have others.", "The couplings are from the energies of collinear orders, with the relaxed crystal held. 12 runs were made, in cells of up to 32 atoms. The k-meshes have 32 to 64 points.", "The model leaves out anisotropy, which can hold a collinear order against a small gain.", "The Curie–Weiss temperature is much rougher than an ordering temperature, and can have the wrong sign where couplings compete.", "A coupling's neighbours are the number of such pairs that an atom of its first site has, on average.", "With the same couplings, quantum spins S would have mean-field and Curie–Weiss temperatures (S + 1)/S times as large as these classical ones.", "For Cr, Mn, Fe and Ni, r²SCAN's couplings are about 1.2 to 2.2 times too strong (judging by Alaei et al., arXiv:2504.15764). Classical spins order too low, which partly hides that in the temperature.", "The remaining notes are on the crystal's structure and ground state.", "r²SCAN can choose the wrong magnetic order, or give one to a crystal that really has none."], "caution": "Some of these results are doubtful; see the notes after them.", "structure": {"cell": {"a": 5.313, "c": 10.435}, "sites": [["Cu", "4d", 0, 0.5, 0.25], ["Fe", "2a", 0, 0, 0], ["Ge", "2b", 0, 0, 0.5], ["S", "8i", 0.2453, 0.2453, 0.374]], "relaxed_in": "r²SCAN", "starting_structure": "a measured one from the Crystallography Open Database"}, "values": {"neel_temperature_K": null, "mean_field_temperature_K": null, "curie_weiss_temperature_K": -80, "model_keeps_the_order": false, "magnon_bandwidth_meV": null, "mean_spins_with_what_they_induce_μB": {"Fe": 4.0}, "chief_couplings": [{"pair": "Fe–Fe", "distance_Å": 5.31, "neighbours": 4, "spins": "half opposed", "J_meV": -2.28}, {"pair": "Fe–Fe", "distance_Å": 6.43, "neighbours": 8, "spins": "half opposed", "J_meV": -0.62}, {"pair": "Fe–Fe", "distance_Å": 7.51, "neighbours": 4, "spins": "opposed", "J_meV": -1.68}]}, "measured": ["The measured magnetic order of its Fe atoms is antiferromagnetic, k = (1/2, 0, 1/2), at 4.2 K, by neutron diffraction, on a powder (Wintenberger, Materials Research Bulletin, 1979).", "The measured Néel temperature of its Fe atoms is 12 K, though another report gives 17 K (quoted by Messegee et al., “Multifunctional Cu2TSiS4 (T = Mn and Fe): Polar Semiconducting Antiferromagnets with Nonlinear Optical Property”).", "A real order can be non-collinear, or repeat over a longer distance than any of the few arrangements that are calculated."], "ground_state": {"method": "r²SCAN", "program": "dft", "energy_above_hull_meV_per_atom": 0, "magnetic_order": "antiferromagnetic"}, "notes_on_the_results": {"notes": ["They are fitted to E = −Σ J e·e over pairs of unit vectors, so a positive J favours parallel spins. There are 3 couplings, out to 7.5 Å, which take in those of longer bonds. The fit misses the energies by 0.15 meV per spin, where those energies span 14 meV per spin. So large a misfit could hide weak couplings that matter, so the results are rough.", "All of one atom's couplings add up to: Fe +6.73 meV. In such a sum each counts as positive where it favours this order. In the model, parallel spins lie 14 meV per spin above this order, with the structure held.", "Cooled in UppASD, the model ends in a spiral or canted state, 0.13 meV per spin below this order. That gain is 3.8% of the cooled state's energy. In that state the Fe–Fe pairs at 6.43 Å that are parallel in this order have a mean cosine of −0.14, and the Fe–Fe pairs at 6.43 Å that are opposed in this order have a mean cosine of −0.09. The gain is under twice what the fit misses its own energies by, so it doesn't show which state is really lower.", "In a classical Monte Carlo (UppASD) the cooled state orders at 12 K, against 27 K in mean field. Since that state isn't the collinear order that was calculated, neither of its temperatures is given as a value.", "The remaining notes are on the crystal's structure and ground state.", "Without a U, the gap in r²SCAN of a compound with moments on an open d shell can be several times too narrow."]}, "run_times": {"this_property": ["r²SCAN single point, 8 runs (spin-polarised): from 21 s (16 atoms, 64 k-points) to 2.5 min (32 atoms, 45 k-points) on 16 vCPUs, summing to 9.0 min.", "r²SCAN single point, 4 runs (16 atoms, spin-polarised): from 17 s (64 k-points) to 1.7 min (60 k-points) on 4 vCPUs, summing to 3.5 min.", "UppASD, classical Heisenberg Monte Carlo temperature scan with the model's ground state (2 spins and 16 couplings per cell, supercells of some thousands of spins): 36 s on 16 vCPUs (AMD EPYC).", "Together these used 2.8 vCPU-hours."]}}